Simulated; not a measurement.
{"formula": "PtAu15", "space_group": "P-6m2", "property": "orbital make-up of the electronic states", "method": {"name": "r²SCAN, with Löwdin's projections of the states", "program": "our DFT code", "known_error": "In our tests on 61 crystals, our DFT code and VASP agreed within 0.05 eV on a centre and 1 point on a share nine times in ten, but another choice of orbitals often changes a share by 10 to 60% of itself, and typically moves a centre by 0.1 eV, or by 0.3 for an early metal's d and 0.7 for a metal's p."}, "notes": ["Our DFT code projects the states on free atoms' orbitals, made orthogonal by Löwdin's method, and our own script averages over energy, so counts and shares are approximate.", "A shell's centre is the mean energy of the middle 80% of its filled states, over all its element's atoms, and its marks are the means around their 10% and 90% points. Its count includes its share of the bonds, so a formally empty shell has one too.", "Energies are from the Fermi level, and states are counted down to −12 eV. A shell may have gaps between its marks, so its centre is a mean and needn't be a level. Weight in a distant band can pull a mark far out, and the centre too.", "Densities of states are of both spins, and are converged to about 5%, except beside narrow peaks and in dips. Those at the Fermi level are averaged over about 0.1 eV, so beside a steep edge they take in its tail.", "These states are calculated without spin–orbit coupling, which would split Au 5d and Pt 5d."], "caution": "Some of these results are doubtful; see the notes after them.", "structure": {"cell": {"a": 5.757, "c": 9.709}, "sites": [["Pt", "1a", 0, 0, 0], ["Au", "1b", 0, 0, 0.5], ["Au", "2h", "1/3", "2/3", 0.2516], ["Au", "3j", 0.4994, 0.5006, 0], ["Au", "3k", 0.5008, 0.4992, 0.5], ["Au", "6n", 0.8342, 0.1658, 0.2473]], "relaxed_in": "r²SCAN", "starting_structure": "a calculated one from the Alexandria database"}, "values": {"filled_shells": {"Pt 5d": {"electrons_per_atom": 9.2, "centre_eV": -2.32, "lower_mark_eV": -5.3, "upper_mark_eV": -0.9}, "Au 5d": {"electrons_per_atom": 9.8, "centre_eV": -4.18, "lower_mark_eV": -6.3, "upper_mark_eV": -2.1}}, "states_at_the_fermi_level_per_eV_per_atom": 0.34, "mean_states_per_eV_per_atom_in_ranges_from_the_fermi_level": {"−1.5 to 0 eV": 0.48, "−0.3 to 0 eV": 0.33, "0 to 0.3 eV": 0.27, "0 to 1.5 eV": 0.26}, "shares_at_the_fermi_level_percent": {"Au 5d": 31, "Pt 5d": 8, "the rest": 62}, "states_at_the_fermi_level_per_eV_per_atom_of_its_element": {"Pt 5d": 0.42, "Au 5d": 0.11}}, "ground_state": {"method": "r²SCAN", "program": "our DFT code", "energy_above_hull_meV_per_atom": 12, "magnetic_order": "none"}, "notes_on_the_results": {"notes": ["Within 1.5 eV of the Fermi level the density of states, per eV and atom and averaged over about 0.1 eV, is highest (0.94) at −1.25 eV. Within 1.5 eV of the Fermi level it is lowest (0.18) at +0.30 eV.", "The rest of the states lies in shells that aren't named, such as most elements' outer s, or in no orbital, as between the atoms. At the Fermi level it is so large that the named shells are a poor description. Most metals' empty p shells aren't projected on, so their neighbours' counts and shares take in part of that weight."]}, "run_times": {"this_property": ["Our DFT code, r²SCAN single point with density of states (16 atoms, 196 k-points, 1,183-point k-mesh for the density of states): 31 s on 16 vCPUs (AMD EPYC)."]}}